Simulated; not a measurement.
{"formula": "B2TeO5", "space_group": "C2/c", "property": "one free layer's structure and bands, and the energy to peel it off the crystal", "method": {"name": "r²SCAN+rVV10, with HSE06 for the gap that is marked so", "program": "dft", "known_error": "In our tests its exfoliation energies lay within the wide scatter of measurements for three crystals and 35% under the one measurement for a fourth, the gaps of 11 monolayers were on average a fifth narrower than tunnelling spectra give on a substrate (which itself narrows them), and the ionisation energies of three dichalcogenides were within 0.15 eV of the usual values on a substrate, so that with the narrow gaps their affinities came out 0.4 to 0.6 eV too large, while wide-gap BN's ionisation energy was 1.5 eV too small. Those tests were all without HSE06."}, "notes": ["Energies are for each Å² that the layer has in the crystal.", "X lies along the layer's a, and Y along its b.", "The layer's other figures leave out spin–orbit coupling.", "The shortest contact between the crystal's layers is O–O.", "The layer was relaxed with about 14 Å of vacuum between its images, keeping its symmetry, and wasn't tested for distortions or unstable vibrations. Its cell is converged to about 0.3% by its stress, with any steps made between relaxations in fixed cells.", "The space group and the ground state are the bulk crystal's, as are the sizes of the errors in the later notes, though their warnings about the method hold for the layer too.", "The remaining notes are on the crystal's structure and ground state.", "The gap in r²SCAN+rVV10 is typically 20 to 30% too narrow, by our tests."], "caution": "Some of these results are doubtful; see the notes after them.", "structure": {"free_layer": {"layer_group_in_its_standard_setting": "p2_1/b11", "cell": {"a": 8.659, "b": 9.536, "gamma": 90.0}, "columns": ["element", "x", "y", "height_Å"], "atoms": [["B", 0.2006, 0.4646, -1.283], ["B", 0.7006, 0.0354, -1.283], ["B", 0.049, 0.6624, -0.591], ["B", 0.549, 0.8376, -0.591], ["B", 0.451, 0.1624, 0.591], ["B", 0.951, 0.3376, 0.591], ["B", 0.2994, 0.9646, 1.283], ["B", 0.7994, 0.5354, 1.283], ["Te", 0.1512, 0.156, -0.842], ["Te", 0.6512, 0.344, -0.842], ["Te", 0.3488, 0.656, 0.842], ["Te", 0.8488, 0.844, 0.842], ["O", 0.1728, 0.3365, -1.833], ["O", 0.6728, 0.1635, -1.833], ["O", 0.087, 0.5663, -1.523], ["O", 0.587, 0.9337, -1.523], ["O", 0.4137, 0.7624, -0.707], ["O", 0.9137, 0.7375, -0.707], ["O", 0.3681, 0.186, -0.56], ["O", 0.8681, 0.314, -0.56], ["O", 0.3249, 0.4933, -0.491], ["O", 0.8249, 0.0067, -0.491], ["O", 0.1751, 0.9933, 0.491], ["O", 0.6751, 0.5067, 0.491], ["O", 0.1319, 0.686, 0.56], ["O", 0.6319, 0.814, 0.56], ["O", 0.0863, 0.2624, 0.707], ["O", 0.5863, 0.2376, 0.707], ["O", 0.413, 0.0663, 1.523], ["O", 0.913, 0.4337, 1.523], ["O", 0.3272, 0.8365, 1.833], ["O", 0.8272, 0.6635, 1.833]], "relaxed_in": "r²SCAN+rVV10"}, "bulk_crystal": {"cell": {"a": 9.459, "b": 10.021, "c": 9.018, "beta": 102.92}, "sites": [["B", "8f", 0.1142, 0.2142, 0.1539], ["B", "8f", 0.1701, 0.4152, 1.0294], ["Te", "8f", 0.1855, 0.0879, 0.6383], ["O", "8f", 0.0771, 0.0857, 0.115], ["O", "8f", 0.0911, 0.3027, 0.0299], ["O", "8f", 0.1502, 0.4887, 0.897], ["O", "8f", 0.1735, 0.2564, 0.2972], ["O", "8f", 0.2235, 0.0407, 0.8509]], "relaxed_in": "r²SCAN+rVV10", "starting_structure": "a calculated one from the Materials Project"}}, "values": {"exfoliation_energy_meV_per_Å2": 16.2, "exfoliation_energy_meV_per_atom": 46, "layer_band_gap_eV": 4.52, "layer_gap_is_direct": null, "layer_least_direct_gap_eV": 4.55, "layer_least_direct_gap_at": "a point 0.6 of the way from Γ to X", "layer_band_gap_hse06_eV": 5.48, "layer_band_gap_with_spin_orbit_eV": 4.48, "layer_ionisation_energy_eV": 7.72, "layer_electron_affinity_eV": 3.2, "layer_magnetic_order": "none", "layer_thickness_between_outermost_nuclei_Å": 3.67, "layer_strain_when_freed_percent": {"least": -4.8, "greatest": -4.0}, "layer_spacing_in_the_crystal_Å": 4.61, "shortest_contact_between_layers_Å": 2.83}, "ground_state": {"method": "r²SCAN+rVV10", "program": "dft", "energy_above_hull_meV_per_atom": 90, "magnetic_order": "none"}, "notes_on_the_results": {"notes": ["The layer's gap comes out indirect, with its valence top at Γ and its conduction bottom at a point 0.7 of the way from Γ to X, but by under 0.1 eV, too little for the method to settle.", "In HSE06, by the DFT code, at the same positions and without spin–orbit coupling, the layer's gap is 5.48 eV, direct or nearly so. The crystal's gap in HSE06 is 4.99 eV.", "In the DFT code's r²SCAN+rVV10, the layer's gap is 4.48 eV with spin–orbit coupling and 4.52 eV without.", "The remaining notes are on the crystal's structure and ground state.", "The crystal's relaxation moved far from the starting structure."]}, "run_times": {"this_property": ["r²SCAN+rVV10 single point, 15 runs (32 atoms): from 7 s (54 k-points) to 32 s (9 k-points, cell with vacuum) on 16 vCPUs, summing to 3.4 min.", "r²SCAN+rVV10 single point (32 atoms, 4 k-points, cell with vacuum): 30 s on 4 vCPUs (Intel Xeon).", "r²SCAN+rVV10 relaxation in a fixed cell, 7 runs (32 atoms, 9 k-points, cell with vacuum): from 15 s to 29 s (both of those: 8 steps) on 16 vCPUs, summing to 2.3 min.", "r²SCAN+rVV10 single point with band energies, 4 runs (32 atoms, cell with vacuum): from 15 s (9 k-points, bands at 21 k-points) to 32 s (8 k-points, bands at 33 k-points) on 16 vCPUs (AMD EPYC), summing to 1.7 min.", "HSE06 single point with band energies (32 atoms, 4 k-points, bands at 3 k-points, cell with vacuum): 31 s on 32 vCPUs (AMD EPYC).", "HSE06 single point with band energies (32 atoms, 16 k-points, bands at 3 k-points): 23 s on 16 vCPUs (AMD EPYC).", "r²SCAN+rVV10+SOC single point with band energies (32 atoms, 4 k-points, bands at 13 k-points, cell with vacuum): 38 s on 16 vCPUs (AMD EPYC).", "Together these used 2.5 vCPU-hours."]}}